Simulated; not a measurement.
{"formula": "BaPd2Al", "space_group": "Pmmn", "property": "optical response and colour of a metal", "method": {"name": "r²SCAN", "program": "dft", "known_error": "In our tests on 21 metals, its reflectance near 633 nm missed the measured one by 4 percentage points in the median, but by 19 to 28 in copper, TiN and AuAl₂, and in an earlier test by 38 in VN."}, "notes": ["The spectrum is that of independent particles, without local fields or spin–orbit coupling. The free electrons' damping isn't calculated, but taken as 0.1 eV. The transitions between bands are smeared by 0.1 eV, and their lifetimes, which would smooth peaks and dips, are left out.", "A reflectance is a flat surface's at normal incidence, and the colour is that of its mirror reflection in daylight. They and ε are means over polarisations. The film is free-standing and has that mean ε, and the sunlight is AM1.5G. The sphere is far smaller than the wavelength, and a value for a range is a mean over photon energy.", "The lowest plasmon is taken as the first energy at which ε₁ rises through zero with an ε₂ under 2, or under 5 if that zero is sharp. The strongest peak of energy loss can lie far higher."], "structure": {"origin_choice": 2, "cell": {"a": 4.349, "b": 6.994, "c": 6.288}, "sites": [["Ba", "2a", 0.25, 0.25, 0.1396], ["Pd", "4e", 0.25, 0.0554, 0.6255], ["Al", "2b", 0.25, 0.75, 0.3908]], "relaxed_in": "r²SCAN", "starting_structure": "a calculated one from the Open Quantum Materials Database"}, "values": {"unscreened_plasma_energy_of_free_electrons_eV": 4.11, "least_unscreened_plasma_energy_over_polarisations_eV": 1.9, "polarisation_of_plasmon_and_onset": "along a", "lowest_plasmon_eV": 6.47, "interband_onset_eV": null, "reflectance_percent": {"450 nm": 43, "550 nm": 54, "633 nm": 65, "650 nm": 66}, "permittivity_at_633_nm": {"ε1": -7.7, "ε2": 11}, "interband_ε2": {"0.5 eV": 38, "0.75 eV": 26, "1 eV": 26, "1.25 eV": 23, "1.5 eV": 24, "2 eV": 10, "3 eV": 7.6, "5 eV": 3.7}, "plasmonic_quality_−ε1/ε2_at_633_nm": 0.7, "colour_CIELAB": {"L*": 79, "a*": 4, "b*": 12, "C*": 12}, "sunlight_absorbed_by_an_opaque_piece_percent": 41, "daylight_through_a_10_nm_film_percent": 43, "width_of_hyperbolic_range_eV": 0.0, "absorption_of_a_small_sphere_in_water_um2_per_um3": {"400 to 700 nm": 27, "700 to 1350 nm": 4.2}, "mean_interband_ε2_from_800_to_2500_nm": 26}, "ground_state": {"method": "r²SCAN", "program": "dft", "energy_above_hull_meV_per_atom": 0, "magnetic_order": "none"}, "notes_on_the_results": {"notes": ["The free electrons' plasma energy is 4.11 eV (5.1 along a, 4.6 along b and 1.9 along c). The plasmon is given for light polarised along a, where the crystal conducts best. With the transitions between bands, the lowest plasmon lies at 6.47 eV, where that polarisation's ε₁ rises through zero and ε₂, with the free electrons' part, is 1.9. By axis, the lowest plasmons are: 6.47 eV along a, none under 8 eV (a zero at 6.48 eV is too damped) along b and none under 8 eV (a zero at 0.49 eV is too damped) along c.", "For light polarised along a, the ε₂ of the transitions between bands is already over 1 at 0.3 eV, the lowest energy that is looked at, so no onset is given. A clear window, in which it stays under 1 just above the plasmon, is looked for only where the plasmon lies under 5 eV.", "At 633 nm, by axis, ε is −12 + 9.0i along a, −10 + 9.2i along b and −0.36 + 15i along c. Depending on the polarisation, it reflects 74% along a, 70% along b and 50% along c, a contrast of 25 points by the unrounded values.", "The absorption of a small sphere of it in water has no strong, clear peak between 0.5 and 5 eV, but rises to 118 μm² per μm³ by 5 eV. The sphere's plasmon needs ε₁ near −3.5 and a small ε₂.", "From 2.09 eV to 3.89 eV, ε₁ is negative for one polarisation and positive for another, and that is the widest of several such stretches. But to count as hyperbolic it has to be larger in size than ε₂ in both, and no such range is 0.05 eV wide. Within that stretch it comes nearest at 2.80 eV, where ε is −2.0 + 6.4i along a, −3.1 + 7.6i along b and 2.6 + 9.0i along c."]}, "run_times": {"this_property": ["r²SCAN single point with independent-particle optics (8 atoms, 320 k-points, 160-point k-mesh for the optics, 134 bands, k·p interpolation between the k-points): 1.8 min on 4 vCPUs (AMD EPYC)."]}}